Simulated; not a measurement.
{"formula": "Ti2In", "space_group": "I4/mmm", "property": "magnetic moments under pressure", "method": {"name": "r²SCAN, from cells of slightly less and more volume with the shape and atoms relaxed, at 0 K", "program": "dft", "known_error": "In our tests of r²SCAN on three strongly magnetic metals, the net moment's fall with pressure was within 12% of the measured one in two of them, but three times too small in YFe₂, and in 29 crystals whose d ln m/d ln V was 1 or more, another meta-GGA found no magnetic order in half, and typically differed by a factor of two in the rest."}, "notes": ["The remaining notes are on the crystal's structure and ground state.", "r²SCAN can give a metal moments that are too large, or that the real one lacks, and can choose the wrong order."], "caution": "The crystal's structure or ground state is in some doubt; see the notes after the results.", "values": {"log_moment_slope_with_log_volume": 2.43, "hydrostatic_bulk_modulus_GPa": 104}, "structure": {"cell": {"a": 3.335, "c": 10.011}, "sites": [["Ti", "4e", 0, 0, 0.3245], ["In", "2a", 0, 0, 0]], "relaxed_in": "r²SCAN", "starting_structure": "a calculated one, made by putting other elements into a structure from the Materials Project or the Crystallography Open Database and relaxing it with the learned potential PET-OMat"}, "ground_state": {"method": "r²SCAN", "program": "dft", "energy_above_hull_meV_per_atom": 0, "magnetic_order": "antiferromagnetic"}, "notes_on_the_results": {"notes": ["With 2% less and more volume (steps of 0.02 in ln V), and the shape and atoms relaxed, in the same magnetic order, the pressure changes by +2.18 and −1.99 GPa, which is a bulk modulus of 104 GPa. Each 1% of volume changes a by 0.30% and c by 0.41%.", "The integral of the spin density's size, which is 0.56 μB per atom, changes by −4.88% when squeezed and by +4.84% when stretched, so d ln m/d ln V is 2.43.", "The remaining notes are on the crystal's structure and ground state.", "In its magnetic order, a distortion strains the crystal by up to 1.2%, which is averaged out in the structure that is given."]}, "run_times": {"this_property": ["r²SCAN relaxation in a fixed cell, 8 runs (6 atoms, 864 k-points, spin-polarised): from 7 s (1 step) to 13 s (3 steps) on 16 vCPUs (AMD EPYC), summing to 84 s."]}}